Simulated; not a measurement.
{"title": "Selective deposition: a molecule's loss from a full layer of SiMe₃(NEt₂) [(diethylamino)trimethylsilane] on methylated amorphous SiO₂ (a model of SiOCH), with 2.8 Si–CH₃ and 1.4 OH per nm², by heat", "notation": "A star marks what is bound to the surface. Where an atom or a bond is called the face's, it may be the layer's.", "scope": "Only a few sorts of loss were searched, and “the by-product” is whatever leaves the layer. The molecule's going back as it came isn't among them. A step that takes a proton of the face's was tried only for a molecule with one nearby. No other isomer of what leaves was searched.", "series": [{"series": "Selective deposition: a molecule's loss from a layer of SiMe₃(NEt₂) [(diethylamino)trimethylsilane] on each surface, by heat", "what_changes": "the surface"}, {"series": "Selective deposition: a molecule's loss from a layer of each inhibitor on methylated amorphous SiO₂ (a model of SiOCH), with 2.8 Si–CH₃ and 1.4 OH per nm², by heat", "what_changes": "the inhibitor"}], "method": {"slab": "The slab was cut from a glass that the learned potential PET-MAD-S 1.6 quenched from the melt, and that r²SCAN+rVV10 relaxed to zero stress. Its lower part is held, and the cut bonds there are capped with H or OH. That potential chose which silanols to condense, and CH₃ then took the place of four of the six OH that were left. One OH lies in the open, and the other is sheltered, on a Si that also bears a CH₃. r²SCAN+rVV10 relaxed that, and found none of a learned potential's annealed forms lower. It carries a layer of SiC₃H₉ from SiMe₃(NEt₂), held by Si–O bonds, in place of some of the face's H (SiMe₃(NEt₂) + H* → SiC₃H₉* + C₄H₁₁N), with 1 in the cell, or 0.7 per nm². Learned potentials proposed that packing, and it's full by our own criterion. For each sort of loss up to three molecules were tried, from the half that the potential finds better held (or the nearest pairs, for a disulfide), and the easiest is given. A weaker one may go sooner, and the last ones later. For this record DFT relaxed all but the 34 held atoms of the slab's 121 (Si₃₀C₇H₂₈O₅₆), in a periodic cell of 12.05 by 12.04 Å at 91° (1.45 nm²) that is 30 Å high.", "dft": "Plane-wave PAW DFT, with a cutoff of 540 eV (around which the plane waves fade out), the Γ point alone, Gaussian smearing of 0.01 eV and a dipole correction. Each gas is one molecule in a box, at the same cutoff. Structures were converged on r²SCAN+rVV10's own forces, to 0.03 eV/Å unless a doubt says otherwise, by our optimiser, in which a learned potential only chooses the next point. Each energy is then a single point with a search for lower electronic states, magnetic ones included. The values in HSE06-D3(BJ), optB88-vdW, rev-vdW-DF2 and ωB97M-V are such single points on r²SCAN+rVV10's structures, and not those methods' own minima or saddles.", "search_for_reactions": "The sorts of reaction were chosen by rule, from the molecule's groups and the face's sites. Each was searched with the potential PET-MAD (PET-MAD-S 1.6, learned from r²SCAN without spin), with D3(BJ) added, from many conformers at a few sites of each kind, by climbing from half-made bonds and by driving them. DFT followed the likeliest paths of the likeliest sorts, going by their tops and by how firmly their products are held. A product is its own path's, and a lower one may lie at another site. No barrier was searched for between the layer and a path's own start. A lower path, or another reaction altogether, may exist.", "warnings": "The optimiser's points go through the program's interface for dynamics, which can warn of a trajectory's energy whenever the search jumps to an unrelated structure. A real change of electronic state at a given structure shows against its single point, and is then listed as a doubt.", "states": "All of these are r²SCAN+rVV10's, unless a key names another method. An atom's number is its place in the cell, and a bonded neighbour is any atom within about 1.3 times the sum of the covalent radii, which at a saddle can be a mere contact. Energies count from the surface before the step, with any arriving gas far away. An imaginary wavenumber is from DFT's curvature along a direction that the optimiser's model gave, so its size is a lower limit. A slab's gap and edges are those of the whole thin slab at its k-points, surface states and underside included, so they aren't the material's own. Where a molecule has no bound empty level, its LUMO is a state of its box. The dipole is the whole cell's, and is positive where its positive end is on top. Positions are those of the molecule and the atoms that hold it, with the vacuum along +z."}, "known_errors": ["This method's transition states missed our check against measurements: r²SCAN+rVV10 put 18 of 19, mostly of small molecules on silicon and metals, lower against the gas than experiments do, and was off by 0.38 eV on average (76% of their mean size, or 3.7 decades in a rate at 250 °C), and rev-vdW-DF2 by 0.30 eV (59%). A second check judged r²SCAN+rVV10's mean errors by pass marks that we fixed beforehand. Its measurements are mostly of small molecules, and its desorptions mostly of weakly bound ones, near 200 K. The 55 free-energy barriers to desorption from metals were 22% off, mostly too high, which passes, but is no better than guessing one value for all (rev-vdW-DF2 was 30% off, mostly too low, and misses). Without Au and Ag r²SCAN+rVV10's error is 32%, which would miss. The 31 on bare oxides and graphite were 18% off, which passes (rev-vdW-DF2 was 29% off, and misses). The 20 prefactors of desorption were 1.5 decades off, mostly too high, which only just passes, but is no better than guessing one value for all. The 16 free-energy barriers to a first reaction on metals were 26% off, mostly too low, which misses (rev-vdW-DF2 was 26% off, mostly too low, and misses). The 14 free-energy barriers to a layer's decomposition on metals were 51% off, mostly too high, which misses, and is no better than guessing one value for all (rev-vdW-DF2 was 50% off, and misses). The worst was four times too high, in a perfect layer that left its fragments no free site, and 3 more layers gave no value. The 10 chances that a precursor reacts at a collision were 4.2 decades off, too high in 8, which misses, and is no better than guessing one value for all (rev-vdW-DF2 was 4.0 decades off, too high in 8, and misses). About half of those references are our estimates from the dose that saturates a face, whereas the calculation is for its best site. The 12 chances that H₂ or CH₄ reacts at a collision with a metal were 1.6 decades off, too high in 12, which passes (rev-vdW-DF2 was 1.0 decades off, too high in 10, and passes). The 43 full layers' densities were 27% off, which misses. On metals the outcome was right for 42 of 43 molecules that react on heating, and 18 of 27 that leave whole, which misses. Another 5 of its slowest cases hadn't ended. No rate was checked for a precursor of Mo, Ru or Hf, on a native oxide, or for any precursor on a layer.", "Outside the rates, energies are electronic ones, extrapolated to no smearing, with no zero-point, thermal or entropy terms and no spin–orbit coupling. They hold for this slab and coverage, and the slab's size wasn't varied for this case.", "The layer is one small, perfect patch, and its neighbours' rearranging adds noise to every energy. A molecule beside a gap, a step or an earlier loss may go much sooner. One that has made further bonds to the face or to its neighbours, which this layer leaves out, may go much later.", "These are calculated steps on ideal slabs, and no forecast of whether or where a film grows, even where the methods agree. A rule that we built on such steps called 22 of 50 published cases of selective deposition rightly (44%), where always saying “no selectivity” gets 25.", "The SiOCH slab may not be in its lowest form. "], "doubts": ["This is one patch of 1.5 nm² of one glass, whose sites differ from each other and from other patches'. It has strained small rings, and hollows about 5 Å deep. Its methyls are all on top, where a real low-k film also has them inside, and often pores."], "reactions": [{"sort": "leaving with a proton of the face's", "equation": "C₃H₉OSi* + H* → C₃H₁₀OSi", "reacting_bonds": {"where_the_path's_search_began": "with the proton of an OH bonded to one Si, for the first molecule that was tried", "bonds_to_form": ["H108–O106", "O107–Si71"], "bonds_to_break": ["O107–H108", "O106–Si71"]}, "outcome": "One saddle was found on the path. After that the atoms had to be dragged into the product's bonding, and fell out of it when they were let go, so the path's end is no minimum. The path's end lies 3.09 eV above the saddle.", "doubts": ["Some of these results are doubtful; see the notes after them."], "notes": ["Where two minima follow each other on the path, the saddle between them wasn't located. They can differ in conformation or in bonding."], "states": [{"state": "the path's start", "is": "a minimum", "energy_eV": 0.16, "lengths_Å": {"H108–O106": 3.46, "O107–Si71": 3.67, "O107–H108": 0.96, "O106–Si71": 1.6}}, {"state": "the saddle", "is": "a saddle", "energy_eV": 2.61, "lengths_Å": {"H108–O106": 1.03, "O107–Si71": 3.08, "O107–H108": 1.83, "O106–Si71": 1.75}, "angles_deg": {"O107–H108–O106": 153, "Si71–O106–H108": 99, "H108–O107–Si71": 44, "O106–Si71–O107": 64}, "imaginary_wavenumber_per_cm": 116, "bonded_neighbours_Å": {"Si71": "O78 1.58, O65 1.58, O66 1.62, O106 1.75", "O106": "H108 1.03, Si109 1.75, Si71 1.75", "O107": "Si72 1.62, Si74 2.22", "H108": "O106 1.03"}, "bader_charges_e": {"Si71": 3.34, "O106": -1.56, "O107": -1.6, "H108": 0.67}, "gap_eV": {"r²SCAN+rVV10": 5.23, "HSE06-D3(BJ)": 6.02}, "dipole_e_Å": 0.65, "other_bonds_since_the_reactants": "Si74–O107 formed"}, {"state": "intermediate 1", "is": "a minimum", "energy_eV": 2.28, "lengths_Å": {"H108–O106": 0.97, "O107–Si71": 3.4, "O107–H108": 3.76, "O106–Si71": 1.77}, "other_bonds_since_the_reactants": "Si74–O107 formed"}, {"state": "the path's end", "is": "no minimum, but the point to which the atoms were dragged", "energy_eV": 5.7, "lengths_Å": {"H108–O106": 0.96, "O107–Si71": 2.21, "O107–H108": 3.38, "O106–Si71": 3.0}, "bonded_neighbours_Å": {"Si71": "O78 1.57, O65 1.59, O66 1.67, O107 2.21", "O106": "H108 0.96, Si109 1.68", "O107": "Si72 1.69, Si74 2.03, Si71 2.21", "H108": "O106 0.96"}, "bader_charges_e": {"Si71": 3.23, "O106": -1.43, "O107": -1.62, "H108": 0.59}, "gap_eV": {"r²SCAN+rVV10": 5.08, "HSE06-D3(BJ)": 6.11}, "dipole_e_Å": 0.08, "other_bonds_since_the_reactants": "Si74–O107 formed"}, {"state": "the leaving gas", "is": "a molecule of SiC₃H₁₀O", "lengths_Å": {"H108–O106": 0.96}, "bonded_neighbours_Å": {"O106": "H108 0.96, Si109 1.66", "H108": "O106 0.96"}, "bader_charges_e": {"O106": -1.43, "H108": 0.58}, "homo_lumo_gap_eV": {"r²SCAN+rVV10": 6.58, "HSE06-D3(BJ)": 6.96}}], "notes_on_the_results": {"doubts": ["The surface after the step isn't the equation's product, since O107–Si71 parted again as it relaxed."]}}], "rates": {"about": "Rates are by transition-state theory, from each named method's energies on r²SCAN+rVV10's structures, with a value for each temperature. The spread is the range of the methods' logarithms. rev-vdW-DF2 and optB88-vdW are close kin, so their agreement shows little. Gases are ideal, with their translation, rigid rotation, symmetry number and spin. Every site is taken to cover 0.2 nm², to match the calculated one, to ignore its neighbours and to trap each molecule that strikes it while it's empty. Desorption follows from that by detailed balance. “At once” marks a constant over kT/h, about 10¹³ s⁻¹, where this theory fails and no spread is given. A reaction's rate is how fast an unreacted site is converted for good, if that were its only reaction. A layer's group that leaves as a molecule counts as lost only once it's in the gas. Tunnelling, other conformers and a weakly bound molecule's free gliding are left out, so the spread isn't the whole error. These are single steps on an ideal face, and not rates of growth.", "celsius": [150, 250, 350, 450], "reactions": [{"equation": "C₃H₉OSi* + H* → C₃H₁₀OSi", "note": "No path was found, so it has no rate."}]}, "run_times": ["r²SCAN+rVV10 relaxation, with the learned potential PET-MAD choosing the steps, 2 runs (106 to 121 atoms): 92 to 101 s each on 16 vCPUs (AMD EPYC, Intel Xeon).", "r²SCAN+rVV10 single point, with a search for lower electronic states, 6 runs (106 to 121 atoms): 51 to 190 s each on 16 vCPUs (AMD EPYC, Intel Xeon).", "search for the step's paths with the learned potential PET-MAD and D3(BJ) (121 atoms): 3,346 s on 32 vCPUs (AMD EPYC).", "r²SCAN+rVV10 search for saddles and their ends in the DFT code, with the learned potential PET-MAD choosing the steps (121 atoms): 4,795 s on 16 vCPUs (Intel Xeon).", "r²SCAN+rVV10 relaxation of a molecule in the DFT code, with the learned potential PET-MAD choosing the steps (15 atoms): 24 s on 8 vCPUs (AMD EPYC).", "r²SCAN+rVV10 single point of a molecule in the DFT code, with a search for lower electronic states (15 atoms): 25 s on 8 vCPUs (AMD EPYC).", "rev-vdW-DF2 single point, with a search for lower electronic states, 2 runs (121 atoms): 64 to 135 s each on 16 vCPUs (Intel Xeon).", "optB88-vdW single point, with a search for lower electronic states, 2 runs (121 atoms): 40 to 96 s each on 16 vCPUs (AMD EPYC, Intel Xeon).", "HSE06-D3(BJ) single point, with a search for lower electronic states (121 atoms): 164 s on 16 vCPUs (AMD EPYC).", "ωB97M-V single point, with a search for lower electronic states (121 atoms): 565 s on 16 vCPUs (AMD EPYC).", "search for the lowest product with the learned potential PET-MAD and D3(BJ) (121 atoms): 220 s on 32 vCPUs (AMD EPYC).", "rev-vdW-DF2 single point of a molecule in the DFT code, with a search for lower electronic states (15 atoms): 19 s on 8 vCPUs (AMD EPYC).", "optB88-vdW single point of a molecule in the DFT code, with a search for lower electronic states (15 atoms): 20 s on 8 vCPUs (AMD EPYC).", "HSE06-D3(BJ) single point of a molecule in the DFT code, with a search for lower electronic states (15 atoms): 27 s on 8 vCPUs (AMD EPYC).", "ωB97M-V single point of a molecule in the DFT code, with a search for lower electronic states (15 atoms): 184 s on 8 vCPUs (Intel Xeon).", "HSE06-D3(BJ) single point, with a search for lower electronic states (121 atoms): 18 s on one H100.", "ωB97M-V single point, with a search for lower electronic states (121 atoms): 27 s on one H100.", "rev-vdW-DF2 single points on 2 structures in the DFT code, with a search for lower electronic states (121 atoms): 118 s on 16 vCPUs (Intel Xeon).", "optB88-vdW single points on 2 structures in the DFT code, with a search for lower electronic states (121 atoms): 107 s on 16 vCPUs (AMD EPYC).", "HSE06-D3(BJ) single points on 2 structures in the DFT code, with a search for lower electronic states (121 atoms): 348 s on 16 vCPUs (AMD EPYC).", "ωB97M-V single points on 2 structures in the DFT code, with a search for lower electronic states (121 atoms): 1,681 s on 16 vCPUs (Intel Xeon)."]}